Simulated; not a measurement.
{"material": "amorphous Si₆₅Al₃₅ oxynitride with 53% N", "nominal_atomic_percent": {"Al": 14.33, "N": 31.3, "O": 27.76, "Si": 26.61}, "how_its_cells_were_made": "The learned potential PET-MAD-S 1.6 cooled 6 melts of about 102 atoms (starting temperature 3800 to 4200 K) at 84 to 91 K/ps, with its pressure corrected to DFT's, to 45% of their starting temperature, and then to 300 K in a few ps. VASP, in r²SCAN+rVV10 without spin, then relaxed each glass's atoms and volume at 0 K. Springs kept the hot anions from pairing. So fast a quench leaves more disorder than a real glass has, and the composition may really crystallise or unmix.", "cell": "Number 2 of 6. One cell's values scatter about the glass's.", "atoms_in_the_cell": {"Al": 15, "N": 31, "O": 28, "Si": 26}, "structure": {"method": "A learned potential's quench, last relaxed in r²SCAN+rVV10 by our DFT code.", "cubic_cell_side_angstrom": 10.379, "positions_angstrom": {"Al": [[4.25, 1.34, 7.07], [4.67, 7.23, 2.65], [7.12, 2.51, 0.79], [4.27, 5.39, 4.69], [9.38, 0.71, 5.75], [2.35, 1.49, 2.05], [9.88, 5.76, 4.2], [5.11, 2.5, 3.44], [6.78, 7.54, 0.41], [1.19, 3.08, 0.17], [8.95, 5.19, 1.36], [7.87, 3.4, 3.96], [7.32, 7.53, 3.04], [10.04, 0.55, 9.04], [5.95, 9.93, 2.53]], "N": [[1.27, 7.91, 3.18], [0.08, 7.25, 9.1], [5.84, 0.87, 3.84], [8.92, 7.44, 4.06], [2.04, 0.35, 3.39], [9.21, 4.26, 3.11], [4.83, 7.32, 0.68], [3.79, 5.62, 8.71], [7.98, 7.71, 9.48], [9.5, 9.81, 10.37], [2.91, 3.43, 9.98], [5.51, 2.2, 10.35], [6.59, 3.38, 2.56], [0.99, 2.76, 4.66], [1.01, 5.27, 3.25], [7.37, 8.9, 1.72], [4.85, 4.75, 0.89], [5.72, 8.33, 3.73], [0.03, 4.63, 10.32], [7.41, 7.91, 6.9], [3.77, 2.56, 2.23], [9.89, 7.13, 1.29], [8.06, 9.92, 5.23], [7.29, 6.14, 1.67], [2.97, 1.73, 5.81], [6.5, 10.27, 8.68], [5.01, 10.09, 0.84], [2.23, 6.25, 0.79], [4.61, 6.77, 5.92], [3.9, 0.58, 8.7], [6.37, 1.76, 6.63]], "O": [[8.32, 1.88, 4.76], [7.81, 2.2, 9.21], [3.47, 8.68, 2.27], [2.89, 4.6, 5.3], [0.98, 2.75, 1.95], [9.35, 3.46, 7.78], [10.23, 2.19, 9.77], [1.95, 3.68, 7.46], [8.13, 3.93, 0.3], [8.94, 0.75, 7.53], [8.48, 5.71, 7.83], [2.04, 1.02, 0.39], [5.24, 3.65, 4.97], [7.97, 1.17, 1.53], [5.29, 9.44, 6.38], [5.32, 7.68, 8.39], [9.68, 9.71, 2.62], [0.59, 0.21, 5.59], [5.95, 5.03, 7.29], [3.29, 8.88, 4.83], [5.58, 5.72, 3.42], [7.59, 4.08, 5.77], [4.48, 3.15, 7.53], [1.2, 0.15, 8.43], [3.36, 6.32, 3.31], [2.72, 8.99, 10.06], [9.75, 7.98, 6.68], [9.99, 5.12, 5.77]], "Si": [[9.48, 8.11, 10.19], [2.44, 0.13, 9.42], [1.93, 6.41, 2.55], [10.04, 8.14, 2.76], [4.77, 8.33, 5.25], [8.5, 8.36, 5.68], [6.23, 8.85, 7.66], [6.11, 4.94, 2.06], [4.25, 3.12, 0.69], [3.86, 5.91, 0.08], [5.23, 0.62, 9.78], [3.26, 3.98, 8.41], [4.91, 6.31, 7.54], [7.38, 1.19, 8.02], [1.69, 1.13, 4.85], [2.42, 9.13, 3.5], [2.2, 3.3, 5.85], [8.8, 7.29, 7.97], [9.17, 3.44, 9.43], [0.68, 6.23, 10.32], [6.97, 0.82, 5.05], [8.87, 4.61, 6.75], [0.52, 3.66, 3.26], [8.61, 10.09, 1.41], [5.92, 3.6, 6.49], [3.95, 8.82, 0.68]]}}, "density": {"method": "The volume that VASP's r²SCAN+rVV10 gave after the learned potential's quench.", "known_error": "It was 4% from the measured density (root mean square) in 45 oxide glasses and dense films.", "g_per_cm3": 3.0}, "thermal_conductivity": {"method": "Calculated by the harmonic theory of Allen and Feldman, in r²SCAN+rVV10 without spin, by our plane-wave PAW DFT code. That relaxed the cell's atoms again at its volume, to 0.003 eV/Å, and found its force constants by perturbation theory, at 500 eV and Γ. They were interpolated to 4×4×4 wavevectors, with the long-ranged forces of the Born charges. A mode's diffusivity sums its couplings to the others by the heat flux, and we gave that sum's delta function a Gaussian's standard deviation of 1.7 meV, which is four spacings of the lower half of the modes. The modes have Bose–Einstein statistics, and the structure is frozen at every temperature. Anharmonicity, the long free paths of sound waves, any electrons' heat and a film's interfaces are left out.", "known_error": "It usually reads low, and it failed its check on films. For about 55 bulk oxide glasses at room temperature, it gave a median 0.8 of the measured value, and 0.65 to 1.1 for eight in ten. About a quarter of those were measured as diffusivities, which we multiplied by our own heat capacities. For 19 oxide and nitride films the median was 0.8 too, but that range was 0.5 to 1.6, and it predicted the changes between one laboratory's films no better than assuming none. In–Zn and In–Ga–Zn oxides read 0.45 to 0.75, and no oxide of Hf or Zr could be checked. Other temperatures are nearly unchecked, and the cold values can be much lower still, as Si₃N₄'s was at 100 K.", "cautions": ["Some of these results are doubtful; see the notes after them."], "at_300_k_w_per_m_k": 1.22, "along_x_y_and_z_at_300_k_w_per_m_k": [1.12, 1.29, 1.26], "by_temperature_w_per_m_k": {"100 K": 0.465, "150 K": 0.738, "200 K": 0.948, "250 K": 1.11, "300 K": 1.22, "400 K": 1.38, "500 K": 1.48, "600 K": 1.54}, "notes_on_the_results": {"cautions": ["In this cell, halving or doubling the Gaussian changes the value at 100 K by 15%."]}}, "dielectric_response": {"method": "Perturbation theory in r²SCAN+rVV10 by our DFT code, on a shifted 2×2×2 mesh, with the ions' part from the harmonic modes at Γ. One soft mode can dominate that part in a cell.", "known_error": "These weren't themselves checked against measurements. In 356 oxide cells both constants were a median 2% above those of a method in VASP, whose static constant erred by about 25% against measured oxides. That one was 1.6 to 1.8 times too high for five of nine films with much La or Zr, and only 0.4 to 0.6 of the four highest measured constants, those of Nb₂O₅, SrTa₂O₆, LaLuO₃ and a bismuth borate.", "electronic_dielectric_constant": 3.41, "static_dielectric_constant": 8.37, "mean_born_charges_e": {"Al": 2.78, "N": -2.3, "O": -1.93, "Si": 3.21}}, "run_times": ["r²SCAN+rVV10 relaxation, perturbation theory with a field and Allen–Feldman sums in our DFT code (100 atoms): 314 s on 16 vCPUs (AMD EPYC)."]}